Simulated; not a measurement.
{"formula": "LaRhPO", "space_group": "P4/nmm", "property": "band gap", "method": {"name": "HSE06, without phonons or spin–orbit coupling", "program": "dft", "known_error": "In our tests HSE06 left no gap in two magnets that are measured to have one of about 1 eV or more."}, "notes": ["The calculation keeps the crystal's symmetry, so it could miss a gap that needs orbitals or charges to order, or atoms to pair.", "Spin–orbit coupling, which is left out, can open a gap in a partly filled 4d or 5d shell.", "An atomic sphere holds only a third to three quarters of a 4d or 5d ion's spin."], "caution": "The crystal's structure or ground state is in some doubt; see the notes after the results.", "values": {"band_gap_eV": 0.0, "sizes_of_the_largest_moments_within_atomic_spheres_μB": {"Rh": 0.33}}, "structure": {"origin_choice": 2, "cell": {"a": 4.046, "c": 8.541}, "sites": [["La", "2c", 0.25, 0.25, 0.3556], ["Rh", "2a", 0.75, 0.25, 0], ["P", "2c", 0.25, 0.25, 0.8599], ["O", "2b", 0.75, 0.25, 0.5]], "relaxed_in": "r²SCAN", "starting_structure": "a calculated one from the Alexandria database"}, "ground_state": {"method": "r²SCAN", "program": "dft", "energy_above_hull_meV_per_atom": 0, "band_gap_eV": 0.0, "magnetic_order": "ferromagnetic", "kind_of_order_is_decided_in_this_method": false}, "notes_on_the_results": {"notes": ["Neither spin has a gap at the Fermi level in HSE06.", "The remaining notes are on the crystal's structure and ground state.", "The magnetic order is undecided, since the lowest states are too close to rank with confidence. DFT often gives a metal weak moments that the real one lacks, so this one's may not be real."]}, "run_times": {"this_property": ["HSE06 single point with band energies (8 atoms, 128 k-points, bands at 5 k-points, spin-polarised): 3.3 min on 16 vCPUs (AMD EPYC).", "PBEsol+U single point (8 atoms, 16 k-points, spin-polarised): 8 s on 4 vCPUs (AMD EPYC).", "HSE06 single point (8 atoms, 128 k-points, spin-polarised): 81 s on 16 vCPUs (AMD EPYC).", "Together these used 75 vCPU-minutes."]}}